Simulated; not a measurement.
{"formula": "SrMgTe2", "space_group": "R-3m", "property": "large polarons", "method": {"name": "r²SCAN+rVV10, by Fröhlich's model and Feynman's solution of it, from the band masses, the Born charges and the vibrations at Γ, with the response to a field in r²SCAN", "program": "our DFT code", "known_error": "In our tests on six simple semiconductors and halides, the electrons' coupling lay within 20% of the value that follows from measurements in five (listed by Devreese, arXiv:cond-mat/0004497) and was half of it in CuCl (whose measured phonon we took from memory), and holes, edges of d or f bands and compounds of Pb, Bi or Po weren't tested."}, "notes": ["Spin–orbit coupling is left out. Where an edge is made of the levels of Te, other than s levels, it can change that carrier's mass severalfold, and the other values change with the mass.", "Masses are in electron masses, at the polar phonons' energy from each band edge, and α is the Fröhlich coupling. The model leaves out short-range forces, which can trap a carrier whatever its α.", "Here k is in the reciprocal vectors of the cell that is given.", "The remaining notes are on the crystal's structure and ground state.", "The gap in r²SCAN+rVV10 is typically 20 to 30% too narrow, by our tests.", "With spin–orbit coupling a gap in r²SCAN+rVV10 is usually too narrow, so it needn't be nearer the real one than the gap without."], "structure": {"cell": {"a": 4.443, "c": 21.936}, "sites": [["Sr", "3a", 0, 0, 0], ["Mg", "3b", 0, 0, 0.5], ["Te", "6c", 0, 0, 0.2395]], "relaxed_in": "r²SCAN+rVV10", "starting_structure": "a calculated one from the Alexandria database"}, "values": {"electron_frohlich_coupling": 1.31, "electron_polaron_binding_meV": 36, "electron_polaron_mass_m_e": 0.5, "hole_frohlich_coupling": 1.32, "hole_polaron_binding_meV": 36, "hole_polaron_mass_m_e": 0.49, "mean_longitudinal_polar_phonon_meV": 27}, "ground_state": {"method": "r²SCAN+rVV10", "program": "our DFT code", "energy_above_hull_meV_per_atom": 57, "magnetic_order": "none"}, "repeats": [{"of": "large polarons", "report": ["Large polarons: repeated with the electronic permittivity and Born charges from finite fields in VASP with r²SCAN+rVV10, and the bands from VASP, at its own edges.", "ε∞ is 6.37 and ε₀ is 14.5, and 1/ε∞ − 1/ε₀, as a mean over directions, is 0.0877. The longitudinal polar modes that screen most lie between 23 and 30 meV.", "Electrons, at the zone-boundary point k = (0, 0.5, 1): the conductivity mass is 0.38, and α uses ⟨√m⟩² = 0.43. With a mean phonon of 27 meV, α is 1.31 and the length √(ħ/2mω) is 18.2 Å. The polaron is bound by 35.4 meV, and its mass is 0.50. With the band's anisotropy, the coupling is taken to add to the mass as α = 1.53 would in a round band. By direction and band, the masses run from about 0.20 to 1.1 or more, so one mass stands for them only roughly.", "Holes, at Γ: the conductivity mass is 0.36, and α uses ⟨√m⟩² = 0.44. With a mean phonon of 27 meV, α is 1.32 and the length √(ħ/2mω) is 18.0 Å. The polaron is bound by 36.0 meV, and its mass is 0.49. With the band's anisotropy, the coupling is taken to add to the mass as α = 1.71 would in a round band. By direction and band, the masses run from about 0.15 to 0.86 or more, so one mass stands for them only roughly."]}], "notes_on_the_results": {"notes": ["ε∞ is 6.35 and ε₀ is 14.5, and 1/ε∞ − 1/ε₀, as a mean over directions, is 0.0882. The longitudinal polar modes that screen most lie between 23 and 30 meV.", "Electrons, at the zone-boundary point k = (0, 0.5, 1): the conductivity mass is 0.38, and α uses ⟨√m⟩² = 0.43. Summed over the polar modes, α is 1.31, and with a mean phonon of 27 meV the length √(ħ/2mω) is 18.2 Å. The polaron is bound by 35.7 meV, and its mass is 0.50. With the band's anisotropy, the coupling is taken to add to the polaron's mass as α = 1.53 would in a round band. By direction and band, the masses run from about 0.21 to 1.2 or more, so one mass stands for them only roughly.", "Holes, at Γ: the conductivity mass is 0.36, and α uses ⟨√m⟩² = 0.44. Summed over the polar modes, α is 1.32, and with a mean phonon of 27 meV the length √(ħ/2mω) is 17.9 Å. The polaron is bound by 36.2 meV, and its mass is 0.49. With the band's anisotropy, the coupling is taken to add to the polaron's mass as α = 1.72 would in a round band. By direction and band, the masses run from about 0.15 to 0.86 or more, so one mass stands for them only roughly."]}, "run_times": {"this_property": ["Our DFT code, r²SCAN+rVV10 finite-difference Γ-point phonons with their ground state (4 atoms, 108 k-points): 13 s on 16 vCPUs (Intel Xeon).", "Our DFT code, r²SCAN DFPT permittivity and Born charges with their ground state (4 atoms, 108 k-points, 256-point k-mesh for the density and further k-points of its own for the field's response): 35 s on 4 vCPUs (Intel Xeon).", "Our DFT code, r²SCAN+rVV10 single point with band energies, 2 runs (4 atoms, 108 k-points): 7 s (bands at 98 k-points) and 7 s (bands at 56 k-points) on 4 vCPUs (Intel Xeon).", "Together these used 6.7 vCPU-minutes."]}}